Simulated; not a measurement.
{"formula": "Ag3Sn", "space_group": "Cmcm", "property": "relaxed structure and formation energy", "method": {"name": "r²SCAN", "program": "dft", "known_error": "On alloys and other crystals with few anions or none in our tests, it missed measured formation enthalpies by 0.05 eV per atom and volumes by 1.5% on average. Its competing phases and elements may have used any of our builds. Put on one zero, their energies agreed within 0.13 meV per atom in nine of ten, but about one magnetic run in fifty ended in another state."}, "notes": ["A learned potential took the relaxation's first steps, and DFT finished it. No distortion of lower symmetry was looked for, except any that an order of spins or orbitals brings, so the crystal may be unstable against one.", "The values with spin–orbit coupling rest on a further run, with no atom moved. All the others leave it out.", "The hull is built from a list of measured and predicted phases of these elements, in the same method. Most of those were relaxed by a learned potential and then loosely by DFT, which in a few left the potential's cell as it was.", "In our tests the cohesive energies of 22 transition metals missed by 0.4 eV per atom on average, and a compound carries its elements' errors in proportion.", "The states at the Fermi level are averaged over about 0.1 eV.", "A label such as Ag1 counts that element's sites, in the structure's order.", "The formation energy is relative to fcc Ag and grey Sn.", "r²SCAN puts grey tin, the reference for Sn, about 0.1 eV per atom too far below white tin, the metal (against the real difference in Mehl et al., arXiv:2010.07168). So a metal's formation energy can be about 0.1 eV too high for each Sn atom, as our fit to measured intermetallics also finds, with a wide scatter. That changes its energy above the hull only where elemental Sn is a competing phase."], "structure": {"cell": {"a": 6.009, "b": 41.705, "c": 4.808}, "sites": [["Ag", "4c", 0, 0.0406, 0.25], ["Ag", "4c", 0, 0.1658, 0.25], ["Ag", "4c", 0, 0.2907, 0.25], ["Ag", "4c", 0, 0.4159, 0.25], ["Ag", "8g", 0.2445, 0.9795, 0.25], ["Ag", "8g", 0.2497, 0.2297, 0.25], ["Ag", "8g", 0.2496, 0.3547, 0.25], ["Ag", "8g", 0.2497, 0.1048, 0.25], ["Sn", "4c", 0, 0.5417, 0.25], ["Sn", "4c", 0, 0.6666, 0.25], ["Sn", "4c", 0, 0.7916, 0.25], ["Sn", "4c", 0, 0.9164, 0.25]], "relaxed_in": "r²SCAN", "before_relaxation": {"source": "a guess, made by putting other elements into another crystal's structure, and relaxing or resizing it with learned potentials", "space_group": "Cmcm", "cell": {"a": 6.002, "b": 41.711, "c": 4.824}, "sites": [["Ag", "4c", 0, 0.0405, 0.25], ["Ag", "4c", 0, 0.1658, 0.25], ["Ag", "4c", 0, 0.2908, 0.25], ["Ag", "4c", 0, 0.4161, 0.25], ["Ag", "8g", 0.2451, 0.9795, 0.25], ["Ag", "8g", 0.2493, 0.2295, 0.25], ["Ag", "8g", 0.2493, 0.3546, 0.25], ["Ag", "8g", 0.2496, 0.1046, 0.25], ["Sn", "4c", 0, 0.5416, 0.25], ["Sn", "4c", 0, 0.6664, 0.25], ["Sn", "4c", 0, 0.7914, 0.25], ["Sn", "4c", 0, 0.9164, 0.25]]}}, "values": {"formation_energy_eV_per_atom": 0.018, "energy_above_hull_meV_per_atom": 18, "cohesive_energy_eV_per_atom": 2.95, "band_gap_eV": 0.0, "states_at_fermi_level_per_eV_per_atom": 0.25, "unenhanced_sommerfeld_coefficient_mJ_per_K2_per_mol_of_atoms": 0.58, "density_g_per_cm3": 9.75, "volume_Å3_per_atom": 18.82, "magnetic_order": "none", "formation_energy_with_spin_orbit_eV_per_atom": 0.021, "band_gap_with_spin_orbit_eV": 0.0, "states_at_fermi_level_with_spin_orbit_per_eV_per_atom": 0.25, "dimensions_of_bonding": 3, "is_polar": false, "nearest_neighbours_Å": {"Ag–Ag": 2.94, "Ag–Sn": 2.97}, "neighbours": {"Ag1, Ag2, Ag3, Ag4, Ag5, Ag6, Ag7 and Ag8": "8 Ag at 2.94 to 3.07 Å and 4 Sn at 2.97 to 3.03 Å [anticuboctahedron]", "Sn1, Sn2, Sn3 and Sn4": "12 Ag at 2.97 to 3.03 Å [anticuboctahedron]"}, "lowest_mixture_of_other_formulas": [{"formula": "Ag", "share_of_atoms": 0.75}, {"formula": "Sn", "share_of_atoms": 0.25}], "energy_above_that_mixture_meV_per_atom": 18}, "measured": ["Measured on Ag3Sn (Pmmn): band gap 0 eV (a metal, no gap).", "Measured on Ag3Sn (Pmmn): density 9.83 g/cm³ (aged filings).", "Measured on Ag3Sn (Cu3Ti type (oP8), Pmmn): density 9.93 g/cm³.", "Measured on Ag3Sn (ε, Pmmn): formation enthalpy -16.7 kJ/mol (298 K, nominal composition Ag0.744Sn0.256, tin solution calorimetry).", "Measured on Ag3Sn (Pmmn): formation enthalpy -18.76 kJ/mol (298.15 K, solid-state EMF at 327-427 K).", "Measured on Ag3Sn (Pmmn): volume 18.49 Å³/atom (diffraction)."], "notes_on_the_results": {"notes": ["Another structure of this formula, a measured one (COD 9011118) in space group Pmmn, lies 2 meV per atom above the crystal, which counts as a tie, and has nearly the same volume.", "The relaxed crystal is itself among the listed phases, one built by analogy.", "No lower state came from starting with parallel spins."]}, "run_times": {"relaxation_and_ground_state": ["The learned potential PET-MAD, first guess at the structure, which DFT may not use (32 atoms): 11 s on 4 vCPUs (Intel Xeon).", "r²SCAN single point, 5 runs (32 atoms): from 13 s (56 k-points, light settings) to 31 s (140 k-points) on 16 vCPUs (AMD EPYC), summing to 2.0 min.", "r²SCAN relaxation, 2 runs (32 atoms, 4 steps): 54 s (84 k-points) and 61 s (140 k-points) on 16 vCPUs (AMD EPYC).", "r²SCAN single point with band energies (32 atoms, 70 k-points, bands at 91 k-points): 63 s on 16 vCPUs (AMD EPYC).", "r²SCAN single point with density of states (32 atoms, 30 k-points, 240-point k-mesh for the density of states): 35 s on 16 vCPUs (AMD EPYC).", "r²SCAN+SOC single point with density of states (32 atoms, 30 k-points, 240-point k-mesh for the density of states): 2.4 min on 16 vCPUs (AMD EPYC).", "Together these used 2.1 vCPU-hours."]}}